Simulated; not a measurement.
{"formula": "Sc2HfTiP4", "space_group": "P2/m", "property": "orbital make-up of the electronic states", "method": {"name": "r²SCAN, with Löwdin's projections of the states", "program": "our DFT code", "known_error": "In our tests on 61 crystals, our DFT code and VASP agreed within 0.05 eV on a centre and 1 point on a share nine times in ten, but another choice of orbitals often changes a share by 10 to 60% of itself, and typically moves a centre by 0.1 eV, or by 0.3 for an early metal's d and 0.7 for a metal's p."}, "notes": ["Our DFT code projects the states on free atoms' orbitals, made orthogonal by Löwdin's method, and our own script averages over energy, so counts and shares are approximate.", "A shell's centre is the mean energy of the middle 80% of its filled states, over all its element's atoms, and its marks are the means around their 10% and 90% points. Its count includes its share of the bonds, so a formally empty shell has one too.", "Energies are from the Fermi level, and states are counted down to −17 eV. A shell may have gaps between its marks, so its centre is a mean and needn't be a level. Weight in a distant band can pull a mark far out, and the centre too.", "Densities of states are of both spins, and are converged to about 5%, except beside narrow peaks and in dips. Those at the Fermi level are averaged over about 0.1 eV, so beside a steep edge they take in its tail.", "The rest of the states lies in shells that aren't named, such as most elements' outer s, or in no orbital, as between the atoms. Most metals' empty p shells aren't projected on, so their neighbours' counts and shares take in part of that weight.", "The d shell of Sc is wide enough to take in part of the neighbours' states, so its weight in the filled states and at the Fermi level can be too high.", "These states are calculated without spin–orbit coupling, which would split Hf 5d."], "structure": {"cell": {"a": 6.357, "b": 3.674, "c": 6.407, "beta": 109.36}, "sites": [["Sc", "1a", 0, 0, 0], ["Sc", "1e", 0.5, 0.5, 0], ["Hf", "1f", 0, 0.5, 0.5], ["Ti", "1g", 0.5, 0, 0.5], ["P", "2m", 0.2536, 0, 0.7441], ["P", "2n", 0.2589, 0.5, 0.2602]], "relaxed_in": "r²SCAN", "starting_structure": "a calculated one from the Alexandria database"}, "values": {"filled_shells": {"Sc 3d": {"electrons_per_atom": 1.9, "centre_eV": -3.26, "lower_mark_eV": null, "upper_mark_eV": -0.8}, "Hf 5d": {"electrons_per_atom": 3.0, "centre_eV": null, "lower_mark_eV": null, "upper_mark_eV": -1.1}, "Ti 3d": {"electrons_per_atom": 2.8, "centre_eV": -2.82, "lower_mark_eV": -6.6, "upper_mark_eV": -0.2}, "P 3p": {"electrons_per_atom": 4.0, "centre_eV": -3.69, "lower_mark_eV": -5.4, "upper_mark_eV": -2.1}}, "states_at_the_fermi_level_per_eV_per_atom": 0.47, "mean_states_per_eV_per_atom_in_ranges_from_the_fermi_level": {"−1.5 to 0 eV": 0.2, "−0.3 to 0 eV": 0.37, "0 to 0.3 eV": 0.46, "0 to 1.5 eV": 0.7}, "shares_at_the_fermi_level_percent": {"Ti 3d": 44, "Sc 3d": 21, "Hf 5d": 16, "P 3p": 12, "the rest": 6}, "states_at_the_fermi_level_per_eV_per_atom_of_its_element": {"Sc 3d": 0.4, "Hf 5d": 0.6, "Ti 3d": 1.65, "P 3p": 0.11}}, "ground_state": {"method": "r²SCAN", "program": "our DFT code", "energy_above_hull_meV_per_atom": 44, "magnetic_order": "none"}, "notes_on_the_results": {"notes": ["Part of Hf 5d lies far down, among the s bands, which pull its lower mark down to −9.9 eV, and can pull its centre too, which comes out at −4.11 eV, so neither is given as a value.", "Part of Sc 3d lies far down, among the s bands, which pull its lower mark down to −8.3 eV, so that isn't given as a value.", "Within 1.5 eV of the Fermi level the density of states, per eV and atom and averaged over about 0.1 eV, is highest (1.34) at the upper end of that range. Within 1.5 eV of the Fermi level it is lowest (0.11) at −1.15 eV."]}, "run_times": {"this_property": ["Our DFT code, r²SCAN single point with density of states (8 atoms, 360 k-points, 2,178-point k-mesh for the density of states): 31 s on 16 vCPUs (AMD EPYC)."]}}